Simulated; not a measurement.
{"material": "amorphous Sr₀.₈Si₀.₂O₁.₂ on monolayer MoS₂", "family": "amorphous insulators on monolayer channels", "design": {"channel": "MoS2", "host": "Sr", "guest": "Si", "share": 0.2, "nitrogen": 0}, "what": "one periodic stack of amorphous Sr₀.₈Si₀.₂O₁.₂ and monolayer MoS₂, with two interfaces", "formula": "Mo12Sr40H8O64S24Si10", "method": "A stack is periodic, with one perfect trigonal prismatic sheet of 12 formula units between the two faces of a film of the insulator. The film was melted and quenched alone by the learned potential PET-MAD, with every mass set to 25 u, and four hydrogens on each face, which extra anions balance (two H₂O in an oxide). Restraints kept it within 21 Å, the anions apart, and each hydrogen on an anion near its face. That potential, with D3's dispersion, laid the sheet on the film and set the stack's height. Then r²SCAN+rVV10 relaxed its atoms for up to about eight steps at Γ, and r²SCAN at one other k-point lined up the sheet and the film's middle by the potentials at their atoms. The insulator's edges are medians over 6 cells of the glass alone, which PET-MAD quenched and r²SCAN relaxed. They are from PBE0 with 1/ε∞ of exact exchange, in one snapshot of PET-MAD's zero-point and 300 K vibrations. The sheet is cut from the 2H crystal, as r²SCAN+rVV10 relaxes that. Its edges are the free sheet's in HSE06, each moved as spin–orbit coupling moves r²SCAN's. The code is our DFT code, but for the crystal, the spin–orbit shifts and the glass's ε∞, which are VASP's.", "check_against_measurements": {"summary": "This method failed its check, against 20 barriers for holes by photoemission on MoS₂ and WS₂ of one or more layers. A change of insulator was 1.31 eV off (root mean square), where 0.5 was allowed and predicting no change gives 1.28. The values were 1.0 eV off, and the worst, one each of TiO₂ and ZnO, 2.5 eV. Three changes of channel on silica were 0.95 eV off, against 0.57. Six conduction edges by internal photoemission were from 0.4 eV too low to 1.4 eV too high. These figures are from before hydrogen was tethered to the anions in the melt. The channel's gap, which the barrier for electrons subtracts, is unchecked, as are the density, the permittivity and the bonds.", "properties": {}}, "caveats": ["The barriers rest on the dipoles of the film's faces, which the potential and the assumed amount of hydrogen set, and the standard errors leave that out. The potential feels no long-range field, and nothing keeps a film unpolarised. So a stack's barriers are for the film's middle, between faces whose own can differ by 2 eV. An insulator that is grown on a sheet may meet it quite differently, and its screening of the sheet's gap isn't included.", "A stack has a gap if r²SCAN gives it over 0.3 eV at its one k-point. The others are averaged in, and the mean is unsound if they are the majority.", "By our own rule, a cell is partly crystallised if its cations' strongest Bragg peak is over half a perfect crystal's. Glassy ones have 0.15 to 0.4 of it, and some lie between.", "The hybrid's gaps of these glasses can miss those of real films by about 2 eV either way. Silica's is 9.9 eV against a measured 8.9 (Afanas'ev and Stesmans, 2000).", "The quick quench leaves defects in some films, such as molecules of water, or silicon with under four anions."], "this_stack": {"electron_barrier_ev": null, "hole_barrier_ev": null, "r2scan_gap_at_one_k_point_ev": 0.065}, "mean_of_all_stacks": {"electron_barrier_ev": null, "hole_barrier_ev": null, "percent_with_a_gap": 6.25}, "partly_crystallised": false, "strongest_bragg_peak_of_the_cations": 0.21, "closest_pair_across_without_hydrogen": {"atoms": "S–O", "angstrom": 3.0}, "hydrogens_on_no_anion": 0, "oxygens_with_two_or_more_hydrogens": 0, "silicons_with_under_four_anions": 0, "quench_ps": 15.6, "structure_from_learned_potential": {"lattice_angstrom": [[11.0, 0.0, 0.0], [-5.5, 9.526, 0.0], [0.0, 0.0, 26.122]], "sites_fractional": [["Mo", 0.1517, 0.6557, 0.0558], ["S", 0.8179, 0.3232, 0.9987], ["S", 0.8189, 0.3239, 0.1162], ["Mo", 0.3201, 0.9913, 0.0548], ["S", 0.9836, 0.6541, 0.9968], ["S", 0.9861, 0.6585, 0.1155], ["Mo", 0.1525, 0.1586, 0.0551], ["S", 0.8185, 0.8242, 0.9958], ["S", 0.816, 0.8211, 0.1141], ["Mo", 0.3183, 0.4901, 0.0549], ["S", 0.9846, 0.1583, 0.9961], ["S", 0.9859, 0.1579, 0.1151], ["Mo", 0.485, 0.8232, 0.0557], ["S", 0.1506, 0.4896, 0.996], ["S", 0.1537, 0.4908, 0.1152], ["Mo", 0.4851, 0.324, 0.055], ["S", 0.1521, 0.9915, 0.9958], ["S", 0.1535, 0.9914, 0.1137], ["Mo", 0.6507, 0.6558, 0.0548], ["S", 0.3189, 0.3239, 0.9953], ["S", 0.3189, 0.3248, 0.1146], ["Mo", 0.8174, 0.9903, 0.0559], ["S", 0.4848, 0.6573, 0.9957], ["S", 0.4845, 0.656, 0.1147], ["Mo", 0.6509, 0.1569, 0.0567], ["S", 0.3185, 0.8227, 0.9959], ["S", 0.3182, 0.8241, 0.1145], ["Mo", 0.8172, 0.49, 0.0568], ["S", 0.487, 0.1577, 0.9958], ["S", 0.485, 0.1587, 0.1146], ["Mo", 0.9846, 0.823, 0.0551], ["S", 0.6527, 0.4897, 0.9959], ["S", 0.6492, 0.4908, 0.1149], ["Mo", 0.9861, 0.3245, 0.0563], ["S", 0.6497, 0.9913, 0.9973], ["S", 0.6507, 0.9899, 0.1157], ["O", 0.0644, 0.3906, 0.5341], ["Sr", 0.4363, 0.8836, 0.2326], ["O", 0.828, 0.8369, 0.6075], ["Sr", 0.3389, 0.276, 0.4073], ["O", 0.6694, 0.9716, 0.4284], ["O", 0.2548, 0.005, 0.5089], ["O", 0.8517, 0.3478, 0.6373], ["O", 0.623, 0.6378, 0.3305], ["Sr", 0.5499, 0.2907, 0.6482], ["O", 0.3531, 0.0383, 0.4131], ["O", 0.7112, 0.3193, 0.4596], ["Si", 0.2121, 0.9665, 0.4482], ["Sr", 0.3584, 0.315, 0.8292], ["O", 0.5314, 0.8852, 0.7218], ["O", 0.3071, 0.2514, 0.643], ["O", 0.7746, 0.5163, 0.2364], ["Sr", 0.9619, 0.0423, 0.7491], ["Sr", 0.0409, 0.2779, 0.8572], ["Sr", 0.5515, 0.7218, 0.4585], ["O", 0.7199, 0.8818, 0.7916], ["O", 0.3784, 0.0898, 0.2328], ["Si", 0.2397, 0.548, 0.3912], ["Sr", 0.0015, 0.5623, 0.2838], ["O", 0.803, 0.7868, 0.4711], ["O", 0.185, 0.4985, 0.7052], ["Sr", 0.2856, 0.944, 0.8225], ["Si", 0.5918, 0.2934, 0.7714], ["O", 0.1049, 0.5486, 0.3665], ["O", 0.5054, 0.3667, 0.7467], ["Sr", 0.674, 0.0839, 0.8199], ["Sr", 0.3072, 0.2433, 0.5511], ["O", 0.9338, 0.0878, 0.6566], ["Sr", 0.8962, 0.5864, 0.6226], ["O", 0.0903, 0.8057, 0.8876], ["O", 0.5529, 0.5046, 0.4209], ["Sr", 0.7224, 0.6164, 0.7599], ["O", 0.4463, 0.0258, 0.6316], ["Si", 0.6267, 0.513, 0.3651], ["O", 0.1263, 0.1203, 0.8291], ["O", 0.9289, 0.6365, 0.7105], ["Sr", 0.1709, 0.6552, 0.5317], ["O", 0.6348, 0.8466, 0.2455], ["O", 0.9754, 0.9699, 0.2139], ["Sr", 0.6158, 0.2602, 0.2757], ["O", 0.285, 0.476, 0.8494], ["Sr", 0.8801, 0.0365, 0.4746], ["O", 0.0628, 0.6328, 0.7926], ["O", 0.386, 0.6916, 0.3815], ["O", 0.5158, 0.0091, 0.3144], ["O", 0.0408, 0.0532, 0.5681], ["O", 0.6645, 0.5795, 0.6504], ["Sr", 0.3139, 0.7649, 0.6625], ["O", 0.2164, 0.3019, 0.4801], ["Sr", 0.8367, 0.0785, 0.2405], ["Sr", 0.6588, 0.4918, 0.5014], ["Sr", 0.0779, 0.3491, 0.6277], ["Sr", 0.2808, 0.6278, 0.7873], ["O", 0.265, 0.6759, 0.2694], ["Sr", 0.2732, 0.8277, 0.3488], ["Sr", 0.6309, 0.876, 0.3404], ["O", 0.7238, 0.8149, 0.6989], ["O", 0.5511, 0.7358, 0.6225], ["O", 0.0557, 0.8065, 0.3091], ["Sr", 0.3724, 0.5402, 0.2878], ["Sr", 0.9006, 0.5532, 0.8641], ["Sr", 0.2098, 0.9929, 0.6479], ["Sr", 0.4706, 0.0244, 0.5416], ["Sr", 0.9195, 0.4027, 0.734], ["O", 0.1935, 0.8545, 0.7297], ["O", 0.8431, 0.3109, 0.8807], ["O", 0.4935, 0.5629, 0.5404], ["O", 0.9092, 0.2089, 0.779], ["O", 0.5292, 0.3561, 0.3396], ["O", 0.9062, 0.5663, 0.5284], ["Sr", 0.8066, 0.3025, 0.5395], ["O", 0.248, 0.4154, 0.3682], ["O", 0.9809, 0.2851, 0.4415], ["O", 0.7725, 0.9858, 0.8889], ["O", 0.7234, 0.6464, 0.8661], ["Sr", 0.9896, 0.8225, 0.5273], ["Si", 0.1168, 0.3677, 0.4787], ["O", 0.8455, 0.2799, 0.2895], ["Sr", 0.9204, 0.819, 0.383], ["Si", 0.4432, 0.6548, 0.5718], ["O", 0.5084, 0.6454, 0.7579], ["O", 0.4353, 0.854, 0.8356], ["O", 0.4386, 0.776, 0.5372], ["Sr", 0.6835, 0.0809, 0.6644], ["O", 0.1707, 0.2863, 0.2683], ["O", 0.2946, 0.5692, 0.6018], ["O", 0.9681, 0.8129, 0.784], ["Si", 0.6109, 0.8101, 0.7446], ["Sr", 0.9973, 0.2484, 0.3462], ["O", 0.6391, 0.2192, 0.7282], ["O", 0.4935, 0.1832, 0.8159], ["O", 0.1206, 0.7935, 0.4441], ["Sr", 0.5443, 0.7407, 0.8691], ["Sr", 0.9278, 0.5111, 0.4312], ["O", 0.1334, 0.7724, 0.604], ["Sr", 0.9385, 0.9026, 0.8664], ["Sr", 0.3867, 0.4699, 0.6859], ["Si", 0.9013, 0.0164, 0.6002], ["O", 0.792, 0.5559, 0.369], ["Sr", 0.6044, 0.1389, 0.4], ["Si", 0.6911, 0.7354, 0.6429], ["O", 0.7964, 0.0562, 0.5699], ["O", 0.2108, 0.5321, 0.4545], ["O", 0.1114, 0.0273, 0.4281], ["Si", 0.0412, 0.7367, 0.7528], ["Sr", 0.794, 0.7489, 0.2583], ["O", 0.8981, 0.9948, 0.3211], ["O", 0.7385, 0.4212, 0.7948], ["O", 0.5547, 0.2771, 0.5574], ["Sr", 0.1485, 0.0391, 0.2786], ["H", 0.1553, 0.28, 0.2318], ["H", 0.0044, 0.9622, 0.1801], ["H", 0.7755, 0.5034, 0.2], ["H", 0.3635, 0.1179, 0.1997], ["H", 0.1315, 0.8146, 0.9207], ["H", 0.683, 0.5909, 0.8965], ["H", 0.773, 0.0187, 0.9229], ["H", 0.809, 0.282, 0.9149]]}, "structure_after_r2scan": {"lattice_angstrom": [[11.0, 0.0, 0.0], [-5.5, 9.526, 0.0], [0.0, 0.0, 26.122]], "sites_fractional": [["Mo", 0.127, 0.6842, 0.0565], ["S", 0.7937, 0.3536, 0.9987], ["S", 0.7939, 0.3512, 0.1171], ["Mo", 0.2964, 0.0195, 0.0547], ["S", 0.9585, 0.6828, 0.9974], ["S", 0.962, 0.687, 0.1169], ["Mo", 0.1285, 0.1864, 0.0557], ["S", 0.7939, 0.8512, 0.9969], ["S", 0.7935, 0.8509, 0.1165], ["Mo", 0.2936, 0.5191, 0.056], ["S", 0.9605, 0.1863, 0.997], ["S", 0.9623, 0.1851, 0.1163], ["Mo", 0.4614, 0.8517, 0.0566], ["S", 0.1261, 0.5179, 0.9964], ["S", 0.1284, 0.5193, 0.1166], ["Mo", 0.4601, 0.3522, 0.0559], ["S", 0.127, 0.0186, 0.9956], ["S", 0.1323, 0.021, 0.1136], ["Mo", 0.6274, 0.686, 0.0567], ["S", 0.2942, 0.353, 0.9959], ["S", 0.2939, 0.3524, 0.1157], ["Mo", 0.7941, 0.0175, 0.0568], ["S", 0.4614, 0.6859, 0.9964], ["S", 0.4602, 0.6849, 0.1165], ["Mo", 0.6271, 0.1853, 0.0569], ["S", 0.2949, 0.8501, 0.9965], ["S", 0.294, 0.8529, 0.1155], ["Mo", 0.7936, 0.5193, 0.058], ["S", 0.4633, 0.1871, 0.9957], ["S", 0.4602, 0.1861, 0.1152], ["Mo", 0.9605, 0.8518, 0.0562], ["S", 0.6285, 0.5194, 0.9971], ["S", 0.6249, 0.5184, 0.1166], ["Mo", 0.9614, 0.3529, 0.0571], ["S", 0.6277, 0.0191, 0.9973], ["S", 0.6277, 0.0184, 0.1169], ["O", 0.0752, 0.3831, 0.5358], ["Sr", 0.4368, 0.8668, 0.2312], ["O", 0.8416, 0.8319, 0.608], ["Sr", 0.3396, 0.2595, 0.4072], ["O", 0.6799, 0.9595, 0.4241], ["O", 0.2642, 0.0063, 0.5048], ["O", 0.8617, 0.3409, 0.6375], ["O", 0.6303, 0.6257, 0.331], ["Sr", 0.5566, 0.283, 0.6494], ["O", 0.3561, 0.0219, 0.4088], ["O", 0.6985, 0.293, 0.4638], ["Si", 0.2171, 0.9551, 0.4452], ["Sr", 0.3703, 0.3125, 0.8248], ["O", 0.5344, 0.8745, 0.7206], ["O", 0.3181, 0.2545, 0.6415], ["O", 0.7751, 0.4971, 0.2358], ["Sr", 0.9714, 0.0382, 0.7499], ["Sr", 0.0566, 0.2773, 0.8579], ["Sr", 0.5552, 0.7113, 0.4569], ["O", 0.7287, 0.8839, 0.7911], ["O", 0.3745, 0.0705, 0.2323], ["Si", 0.2412, 0.5322, 0.3911], ["Sr", 0.0023, 0.5412, 0.2838], ["O", 0.8068, 0.7727, 0.4718], ["O", 0.1967, 0.4985, 0.7055], ["Sr", 0.2951, 0.9424, 0.8211], ["Si", 0.6054, 0.289, 0.771], ["O", 0.1063, 0.5342, 0.3669], ["O", 0.5206, 0.3621, 0.7446], ["Sr", 0.6864, 0.0826, 0.8205], ["Sr", 0.3184, 0.2482, 0.5498], ["O", 0.9463, 0.0819, 0.6574], ["Sr", 0.9046, 0.5805, 0.622], ["O", 0.1034, 0.8089, 0.8901], ["O", 0.5517, 0.4901, 0.4208], ["Sr", 0.7326, 0.6105, 0.7577], ["O", 0.4551, 0.0247, 0.6295], ["Si", 0.6268, 0.4973, 0.3655], ["O", 0.1388, 0.1169, 0.8287], ["O", 0.9402, 0.633, 0.7099], ["Sr", 0.1807, 0.6466, 0.5316], ["O", 0.6408, 0.8359, 0.2415], ["O", 0.9786, 0.9511, 0.214], ["Sr", 0.6137, 0.2421, 0.2757], ["O", 0.3056, 0.4774, 0.8517], ["Sr", 0.8866, 0.0247, 0.4744], ["O", 0.0813, 0.6385, 0.7916], ["O", 0.388, 0.6743, 0.3795], ["O", 0.5139, 0.9895, 0.3125], ["O", 0.0578, 0.0463, 0.5703], ["O", 0.6745, 0.5754, 0.6509], ["Sr", 0.3181, 0.7641, 0.6619], ["O", 0.205, 0.277, 0.4781], ["Sr", 0.8471, 0.0667, 0.2413], ["Sr", 0.6695, 0.4929, 0.5008], ["Sr", 0.091, 0.3429, 0.6289], ["Sr", 0.293, 0.6251, 0.7872], ["O", 0.2664, 0.6567, 0.2674], ["Sr", 0.2719, 0.8093, 0.3479], ["Sr", 0.6329, 0.8593, 0.3378], ["O", 0.7316, 0.8096, 0.6989], ["O", 0.5649, 0.7334, 0.6204], ["O", 0.0496, 0.7839, 0.3078], ["Sr", 0.3715, 0.5185, 0.2894], ["Sr", 0.9156, 0.5562, 0.8616], ["Sr", 0.2103, 0.9924, 0.6447], ["Sr", 0.4766, 0.022, 0.5387], ["Sr", 0.9327, 0.3997, 0.7333], ["O", 0.1996, 0.86, 0.7279], ["O", 0.8693, 0.3203, 0.8857], ["O", 0.4963, 0.5529, 0.5398], ["O", 0.9245, 0.2093, 0.7814], ["O", 0.5275, 0.3433, 0.3382], ["O", 0.9141, 0.555, 0.527], ["Sr", 0.8185, 0.294, 0.5419], ["O", 0.2456, 0.397, 0.3685], ["O", 0.9749, 0.2781, 0.4442], ["O", 0.7867, 0.9874, 0.8903], ["O", 0.738, 0.6453, 0.8685], ["Sr", 0.0024, 0.8161, 0.5266], ["Si", 0.1169, 0.3555, 0.4792], ["O", 0.8431, 0.2595, 0.2918], ["Sr", 0.9186, 0.7998, 0.3834], ["Si", 0.4529, 0.6515, 0.5711], ["O", 0.5206, 0.6417, 0.7604], ["O", 0.4454, 0.8516, 0.8364], ["O", 0.4492, 0.7715, 0.5353], ["Sr", 0.6903, 0.0725, 0.6634], ["O", 0.1649, 0.2672, 0.2684], ["O", 0.3058, 0.5689, 0.602], ["O", 0.9733, 0.8059, 0.7847], ["Si", 0.6193, 0.8061, 0.7446], ["Sr", 0.9948, 0.2283, 0.3488], ["O", 0.6522, 0.2123, 0.7286], ["O", 0.5057, 0.181, 0.8157], ["O", 0.1272, 0.7818, 0.4443], ["Sr", 0.5531, 0.7321, 0.8667], ["Sr", 0.9304, 0.4952, 0.4326], ["O", 0.1403, 0.7692, 0.6017], ["Sr", 0.9502, 0.9008, 0.8666], ["Sr", 0.4007, 0.4734, 0.6842], ["Si", 0.9163, 0.0115, 0.6007], ["O", 0.7893, 0.5336, 0.3722], ["Sr", 0.6082, 0.1232, 0.3976], ["Si", 0.7026, 0.7318, 0.6426], ["O", 0.8138, 0.0521, 0.5692], ["O", 0.2155, 0.5186, 0.4545], ["O", 0.1141, 0.0116, 0.4231], ["Si", 0.0516, 0.7371, 0.7518], ["Sr", 0.801, 0.732, 0.2591], ["O", 0.8992, 0.9767, 0.3197], ["O", 0.7515, 0.4172, 0.7948], ["O", 0.5674, 0.2762, 0.5569], ["Sr", 0.147, 0.0226, 0.2824], ["H", 0.1575, 0.2646, 0.2315], ["H", 0.018, 0.9373, 0.1833], ["H", 0.7788, 0.4827, 0.1996], ["H", 0.3567, 0.1014, 0.2001], ["H", 0.1579, 0.8112, 0.9192], ["H", 0.6908, 0.585, 0.8974], ["H", 0.7829, 0.0276, 0.9225], ["H", 0.8217, 0.2897, 0.9179]]}, "definitions": "The barrier for holes is the channel's valence edge less the insulator's, and that for electrons is the insulator's conduction edge less the channel's. By our own rule, the glass's valence edge passes over one filled level for every 20 anions, which in oxides usually puts it 0.2 to 0.7 eV under the highest, and with nitrogen can put it further. Its conduction edge passes over up to as many empty levels that are spread over fewer than ten atoms.", "notes_on_the_results": {"why_null": "Most of this design's stacks have no gap, so charge can cross their interfaces and pin the line-up. The mean barriers are left null, as are those of each stack with no gap."}, "run_times": ["r²SCAN and HSE06 on the channel in our DFT code, 2 runs (3 to 12 atoms): 8 to 30 s each on 16 vCPUs (AMD EPYC, Intel Xeon).", "melt, quench and vibrations of the glass with PET-MAD, 6 runs (99 atoms): 1,245 to 2,985 s each on 4 vCPUs (AMD EPYC).", "r²SCAN relaxation of the glass in our DFT code, 6 runs (99 atoms): 154 to 745 s each on 16 vCPUs (AMD EPYC, Intel Xeon).", "levels of the glass in our DFT code, once with HSE06 and twice with dielectric-dependent PBE0, 6 runs (99 atoms): 181 to 401 s each on 16 vCPUs (AMD EPYC, Intel Xeon).", "melt and quench of the film with PET-MAD, 16 runs (122 atoms): 2,081 to 2,317 s each on 4 vCPUs (AMD EPYC).", "relaxation of the sheet on the film with PET-MAD and D3, 16 runs (158 atoms): 270 to 605 s each on 4 vCPUs (AMD EPYC, Intel Xeon).", "r²SCAN+rVV10 relaxation of the stack in our DFT code, 16 runs (158 atoms): 66 to 121 s each on 16 vCPUs (AMD EPYC, Intel Xeon)."]}